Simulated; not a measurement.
{"fragment": "C2H2", "formula": "C2H2", "face": "Pt(111)", "about": "Part of a network of reactions for the thermal atomic layer deposition of Pt on itself. The slab was cut from the crystal at rev-vdW-DF2's lattice (a = 3.954 Å), and is 6.8 Å thick, with its lowest 50% of atoms held. In rev-vdW-DF2's tests of this slab with Cl, CO and an adatom, a finer k-mesh than the energies' moved an energy of adsorption by up to 0.02 eV (1.5%), a wider cell (where the site was the same) by 0.03 eV (1.7%), and more held layers by 0.04 eV (2.7%), where the percentages are of those energies' mean size.", "method": "Plane-wave PAW DFT. rev-vdW-DF2 made the structures and vibrations, from starts that learned potentials proposed, and r²SCAN+rVV10, optB88-vdW and RPBE are single points on those structures. optB88-vdW is close kin to rev-vdW-DF2, so their agreement shows little, and RPBE has no dispersion, so it binds large fragments too weakly. A star marks what is adsorbed. Each fragment is alone in its cell on a clean face, where a film that grows is crowded and rough. Energies are electronic, with no zero-point energy unless they say so. The slab is Pt76, with its lowest 38 atoms held, in a cell of 1.29 nm² by 22.5 Å, with a dipole correction. Its k-mesh is 2×2 shifted for structures and 3×3 shifted for energies, which are extrapolated from a Gaussian smearing of 0.2 eV. Each energy had a search for lower electronic states. rev-vdW-DF2's also tested for a magnet, and the other methods have spin only where it found one. Free molecules and solids were relaxed in rev-vdW-DF2 too, in cells and meshes of their own, and each method has one cutoff for them and the slab. Atoms count as bonded within 1.22 times the sum of their covalent radii plus 0.1 Å, and hollows of different stacking aren't told apart. Wavenumbers are with the slab held still, so by the reduced mass the stretch of a bond to one of its atoms is too low, by up to about half where that atom is much the lighter.", "search": "The learned potential PET-MAD relaxed 40 starts, which were made by docking it at random sites. It then tried 16 changes to the lowest. Another learned potential relaxed 96 more starts. DFT relaxed 3 of the proposed structures.", "known_errors": ["Against 9 binding energies of H, O and small molecules on Ru, Rh and Ir, derived from measurements, the mean absolute error was 0.33 eV (29% of the mean size) in rev-vdW-DF2, 0.49 (43%) in r²SCAN+rVV10, 0.33 (29%) in optB88-vdW and 0.29 (25%) in RPBE. In rev-vdW-DF2, all of them were too strong. RPBE's error is mostly that of NH₃ and two alkanes, which it binds too weakly or not at all. In rev-vdW-DF2, 7 differences between them of over 0.2 eV (0.61 on average) were 25% off, and 100% had the right sign. So rev-vdW-DF2 missed our pass mark (0.2 eV and 25%, with differences under 50% off and 85% right in sign). Trends between faces are barely tested. No measured case had a halogen, a precursor or a large ligand, or was on Mo or a compound.", "A random 75 early fragments were searched again, about three times as hard and from another seed. In rev-vdW-DF2 that found a state over 0.1 eV lower (3% of a mean formation energy) in 6 of them, by at most 0.8 eV. The larger ones among them had had about 50 to 65 starts on PET-MAD, where later ones have 112."], "adsorption_energy_eV": {"reaction": "C2H2(g) → C2H2*", "rev-vdW-DF2": -2.7, "r²SCAN+rVV10": -3.07, "optB88-vdW": -2.54, "RPBE": -1.91, "range": "1.16 eV, 45% of their mean size (0.53 eV without RPBE)", "signs": "agree"}, "formation_energy_eV": {"reaction": "2 CH4(g) → C2H2* + 3 H2(g)", "rev-vdW-DF2": 1.8, "r²SCAN+rVV10": 1.84, "optB88-vdW": 1.89, "RPBE": 2.63, "range": "0.83 eV, 41% of their mean size (0.09 eV without RPBE)", "signs": "agree"}, "desorption": {"about": "Whole, by detailed balance with an ideal gas, assuming that every collision sticks with no barrier, on 15 sites a nm². It may react sooner. The adsorbate's atoms vibrate harmonically on a rigid slab, with imaginary modes and those under 50 cm⁻¹ raised to that, which understates the entropy of what is loosely bound.", "°C": [200, 300, 400], "rev-vdW-DF2_zero_point_change_on_adsorbing_eV": 0.1, "free_energy_of_adsorption_at_10_Pa_eV": {"rev-vdW-DF2": [-1.42, -1.16, -0.9], "r²SCAN+rVV10": [-1.79, -1.53, -1.27], "optB88-vdW": [-1.25, -0.99, -0.73], "RPBE": [-0.63, -0.37, -0.11]}, "log10_rate_constant_per_s": {"rev-vdW-DF2": [-10.9, -6.0, -2.6], "r²SCAN+rVV10": [-14.9, -9.3, -5.4], "optB88-vdW": [-9.2, -4.6, -1.4], "RPBE": [-2.5, 0.9, 3.3], "range": [12.4, 10.2, 8.7], "range_without_RPBE": [5.7, 4.7, 4.0]}}, "in_rev-vdW-DF2": {"bonded": "C to 2 Pt (×2)", "bonds_to_the_slab_Å": {"C1–Pt(s)": [2.0, 2.2], "C3–Pt(s)": [2.0, 2.2]}, "own_bonds_Å": {"C1–H2": 1.09, "C1–C3": 1.39, "C3–H4": 1.09}, "bader_charge_e": -0.08, "bader_charges_e": {"C1": -0.14, "H2": 0.1, "C3": -0.14, "H4": 0.1}, "work_function_eV": {"clean": 5.95, "with_it": 5.5}, "d_band_centre_of_the_bonded_atoms_when_clean_eV": -2.18, "largest_move_of_a_slab_atom_Å": 0.2, "wavenumbers_cm-1": "272 282 301 525 596 752 835 971 1118 1271 3033 3050", "poses_and_their_eV_above_it_on_the_structures_mesh": [["C to 2 Pt (×2)", 0.0], ["C to 3 Pt (×2)", 0.54]], "structure_Å": "C1 0.00 0.00 1.62; H2 0.38 -0.59 2.46; C3 -0.16 1.38 1.63; H4 0.08 2.04 2.46; Pt(s) -0.94 -0.90 0.10; Pt(s) 1.40 0.86 0.16; Pt(s) -1.28 2.04 0.10"}, "run_times": ["a search for a fragment's poses with the learned potential PET-MAD (80 atoms): 116 s on 16 vCPUs (AMD EPYC).", "relaxations with a learned potential, and not DFT (80 atoms): 11 s on one shared H100.", "rev-vdW-DF2 relaxation of a slab, 4 runs (76 to 80 atoms): 85 to 238 s each on 16 vCPUs (AMD EPYC, Intel Xeon).", "rev-vdW-DF2 single point on a slab, with a search for lower electronic states, 3 runs (76 to 80 atoms): 46 to 857 s each on 16 vCPUs (AMD EPYC, Intel Xeon).", "r²SCAN+rVV10 single point on a slab, with a search for lower electronic states, 2 runs (76 to 80 atoms): 208 to 404 s each on 16 vCPUs (AMD EPYC, Intel Xeon).", "optB88-vdW single point on a slab, with a search for lower electronic states, 2 runs (76 to 80 atoms): 71 to 100 s each on 16 vCPUs (AMD EPYC, Intel Xeon).", "RPBE single point on a slab, with a search for lower electronic states, 2 runs (76 to 80 atoms): 78 to 127 s each on 16 vCPUs (AMD EPYC, Intel Xeon).", "rev-vdW-DF2 force constants of an adsorbate by finite differences in the DFT code (80 atoms): 1,024 s on 16 vCPUs (Intel Xeon)."]}